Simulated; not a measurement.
{"formula": "CaAl2GeO6", "space_group": "C2/c", "property": "elastic stiffness", "method": {"name": "r²SCAN, from the stresses under small strains with the atoms relaxed, at 0 K", "program": "dft", "known_error": "In our tests of r²SCAN on semiconductors and insulators without moments, the bulk modulus was typically 6% from the measured one (167 crystals), and the shear modulus 4%, mostly too high (57)."}, "notes": ["The remaining notes are on the crystal's structure and ground state.", "The gap in r²SCAN is typically 20 to 30% too narrow, by our tests."], "caution": "Some of these results are doubtful; see the notes after them.", "values": {"bulk_modulus_GPa": null, "shear_modulus_GPa": null, "young_modulus_GPa": null, "poisson_ratio": null, "elastically_stable": null, "elastic_constants_GPa": null, "density_g_per_cm3": 3.57}, "structure": {"cell": {"a": 8.641, "b": 10.691, "c": 5.872, "beta": 115.61}, "sites": [["Ca", "4e", 0, 0.1047, 0.25], ["Al", "8f", 0.1291, 0.4246, 0.1658], ["Ge", "4e", 0, 0.8055, 0.25], ["O", "8f", 0.0959, 0.2655, 0.0454], ["O", "8f", 0.1204, 0.4479, 0.4639], ["O", "8f", 0.1333, 0.0856, 0.6925]], "relaxed_in": "r²SCAN", "starting_structure": "a calculated one from the Alexandria database"}, "ground_state": {"method": "r²SCAN", "program": "dft", "energy_above_hull_meV_per_atom": 84, "magnetic_order": "none"}, "notes_on_the_results": {"notes": ["A strain of about 1% moves atoms by up to 0.25 Å, too far for the stresses to be taken as linear in it, so there are no reliable elastic constants. The crystal is very soft along that motion, or unstable. Atoms of the site Ca move furthest, one of them roughly along [101], under the strain ε₅ = +1.5%, ε₆ = −1.5% (x along a and y in the plane of a and b).", "A linear fit to the stresses all the same gives, in GPa, C₁₁ = 251, C₁₂ = 80.5, C₁₃ = 63.0, C₂₂ = 153, C₂₃ = 89.2, C₃₃ = 205, C₄₄ = 37.3, C₅₅ = 70.1, C₆₆ = −0.2, C₁₅ = −40.1, C₂₅ = 2.4, C₃₅ = −6.5, C₄₆ = 59.4 (atoms relaxed under strains of about 1%, x along a and y in the plane of a and b). By those the crystal would be mechanically unstable, but such a fit can't show that it is. These numbers may be far off, and don't count as results."]}, "run_times": {"this_property": ["r²SCAN relaxation in a fixed cell for the elastic constants, 8 runs (20 atoms, 80 k-points): from 13 s (5 steps) to 31 s (7 steps) on 16 vCPUs (AMD EPYC), summing to 2.6 min."]}}